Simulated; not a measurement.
{"formula": "La2NiIr2", "space_group": "Immm", "property": "optical response and colour of a metal", "method": {"name": "r²SCAN", "program": "dft", "known_error": "In our tests on 21 metals, its reflectance near 633 nm missed the measured one by 4 percentage points in the median, but by 19 to 28 in copper, TiN and AuAl₂, and in an earlier test by 38 in VN."}, "notes": ["The spectrum is that of independent particles, without local fields or spin–orbit coupling. The free electrons' damping isn't calculated, but taken as 0.1 eV. The transitions between bands are smeared by 0.1 eV, and their lifetimes, which would smooth peaks and dips, are left out.", "A reflectance is a flat surface's at normal incidence, and the colour is that of its mirror reflection in daylight. They and ε are means over polarisations. The film is free-standing and has that mean ε, and the sunlight is AM1.5G. The sphere is far smaller than the wavelength, and a value for a range is a mean over photon energy.", "r²SCAN misplaces the f levels of La, so the transitions from or to them are unreliable.", "The lowest plasmon is taken as the first energy at which ε₁ rises through zero with an ε₂ under 2, or under 5 if that zero is sharp. The strongest peak of energy loss can lie far higher. Over 8 eV ε₁ often grazes zero, so the plasmon can be many eV wide, and another zero could have counted. Its energy hasn't been tested against measurement."], "structure": {"cell": {"a": 4.28, "b": 5.672, "c": 8.653}, "sites": [["La", "4i", 0, 0, 0.3047], ["Ni", "2b", 0, 0.5, 0.5], ["Ir", "4g", 0, 0.242, 0]], "relaxed_in": "r²SCAN", "starting_structure": "a calculated one from the Alexandria database"}, "values": {"unscreened_plasma_energy_of_free_electrons_eV": 3.12, "least_unscreened_plasma_energy_over_polarisations_eV": 2.45, "polarisation_of_plasmon_and_onset": "along a", "lowest_plasmon_eV": 10.55, "interband_onset_eV": null, "reflectance_percent": {"450 nm": 54, "550 nm": 55, "633 nm": 57, "650 nm": 58}, "permittivity_at_633_nm": {"ε1": 0.55, "ε2": 27}, "interband_ε2": {"0.5 eV": 62, "0.75 eV": 46, "1 eV": 31, "1.25 eV": 27, "1.5 eV": 28, "2 eV": 26, "3 eV": 14, "5 eV": 9.1}, "colour_CIELAB": {"L*": 79, "a*": 1, "b*": 2, "C*": 3}, "sunlight_absorbed_by_an_opaque_piece_percent": 43, "daylight_through_a_10_nm_film_percent": 20, "width_of_hyperbolic_range_eV": 0.0, "absorption_of_a_small_sphere_in_water_um2_per_um3": {"400 to 700 nm": 13, "700 to 1350 nm": 4.3}, "mean_interband_ε2_from_800_to_2500_nm": 37}, "ground_state": {"method": "r²SCAN", "program": "dft", "energy_above_hull_meV_per_atom": 43, "magnetic_order": "none"}, "notes_on_the_results": {"notes": ["The free electrons' plasma energy is 3.12 eV (3.7 along a, 2.5 along b and 3.1 along c). The plasmon is given for light polarised along a, where the crystal conducts best. That polarisation's ε₁ first rises through zero at 1.12 eV, but with an ε₂ of 25 that is too damped to count as a plasmon. The lowest zero that is sharp, or has little loss, is the plasmon at 10.55 eV.", "For light polarised along a, the ε₂ of the transitions between bands is already over 1 at 0.3 eV, the lowest energy that is looked at, so no onset is given. A clear window, in which it stays under 1 just above the plasmon, is looked for only where the plasmon lies under 5 eV.", "At 633 nm, by axis, ε is −4.5 + 32i along a, 1.5 + 27i along b and 4.7 + 21i along c. Depending on the polarisation, it reflects 63% along a, 58% along b and 51% along c, a contrast of 13 points by the unrounded values.", "The absorption of a small sphere of it in water has no strong, clear peak between 0.5 and 5 eV, but rises to 59 μm² per μm³ by 5 eV. The sphere's plasmon needs ε₁ near −3.5 and a small ε₂.", "From 1.88 eV to 3.83 eV, ε₁ is negative for one polarisation and positive for another, and that is the widest of several such stretches. But to count as hyperbolic it has to be larger in size than ε₂ in both, and no such range is 0.05 eV wide. Within that stretch it comes nearest at 2.41 eV, where ε is −7.2 + 16i along a, −1.4 + 26i along b and 6.9 + 15i along c."]}, "run_times": {"this_property": ["r²SCAN single point with independent-particle optics (5 atoms, 576 k-points, 288-point k-mesh for the optics, 108 bands, k·p interpolation between the k-points): 90 s on 4 vCPUs (AMD EPYC)."]}}